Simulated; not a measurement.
{"property": "binding of a point defect to a dislocation", "host": "Ge", "host_structure": "diamond-cubic", "dislocation": "90° Shockley partial", "burgers_vector": "1/6⟨112⟩, 2.32 Å long", "line": "⟨110⟩", "glide_plane": "{111}", "form": "glide set, with the double-period reconstruction", "defect": "Ga in place of Ge", "series": ["Substitutes for Ge, and its vacancy, at the 90° Shockley partial (double period) in Ge, by defect", "Ga in place of Ge at the dislocations of Ge, by dislocation", "Substitutional Ga at the 90° Shockley partial (double period) in diamond-cubic elements, by host"], "definition": "The defect's energy in the perfect crystal less that at its best place found at the core, each over the same cell without it, so that a positive value means attraction. The defect is defined by the atoms added and removed, and may take any shape. The main value has the Fermi level at the middle of each method's own gap, and on each side the charge that HSE06 makes stable there, among those found. The cores' own bands keep their filling.", "cell": "A periodic cell of 576 atoms, 16.1 Å long along the line, has two straight dislocations of opposite sign, joined by a ribbon of intrinsic stacking fault. Each lies 20 Å from the nearest other, and the cell was strained to cancel its mean stress, except along the line. One dislocation takes the defect.", "method": "Plane-wave PAW DFT in our DFT code, at 0 K, with no vibrations or spin–orbit coupling. Every run has a cutoff of 330 eV (the middle of its fade, and below the program's default for many elements), with our DFT code's larger frozen core for Ge, and Gaussian smearing of 0.01 eV. r²SCAN relaxed the structures, at its own lattice. The values in HSE06 and a dielectric-dependent r²SCAN hybrid (5.6% exact exchange, which is 1/ε∞ in r²SCAN) are single points on those. Each supercell's energy follows our DFT code's search for lower electronic states, magnetic ones included. The reference is a perfect supercell of 576 atoms with the same length along the line. Forces are under 0.02 eV/Å, at the k-point (¼, ¼, ¼). Charged cells have Kumagai and Oba's correction, with r²SCAN's static permittivity (a mean of 17.7), and the two cells are aligned by the potential at the atoms farthest from the cores. A charge counts only where our own test finds its carriers bound to the defect, and not spread through the cell or along a core. A carrier that only a hybrid's own relaxation would trap is missed.", "search": "At the core the learned potential PET-MAD made 79 relaxations, from unlike sites and from random leaps. At each charge of the main search another learned potential relaxed 59 starts. DFT relaxed 12 structures: the lowest of those and some sites picked for their strain or bonding, and at other charges its own lowest and some with a bond opened. The perfect crystal was searched likewise, with 3 in DFT.", "known_errors": "This kind of calculation missed its small check against measurements. In Si, r²SCAN binds neutral O 44% and neutral B 90% more strongly than measured, and neutral Au 53% more weakly, though measurements average over sites. A weaker check of sites, mostly against images of nitride alloys, passed with 9 of 10: in eight cases in GaN, AlN and diamond (four from one experiment) r²SCAN puts the solute on the observed side of the core, as its size alone would, and in GaN it picks the dislocation that gathers more Al, but not the one that gathers more Mg. Binding energies in other hosts, and the charge levels, are unchecked. In 15 repeats, a cell with 1.8 times the atoms changed r²SCAN's binding by 0.025 eV (3%) on average, and by up to 0.08 eV (20%) for a charged dopant in GaAs. In 5, a longer line changed it by 0.016 eV (1%) on average. In 29 random cases, two searches from different seeds, one twice as wide and neither with exchanges of atoms, gave main values within 0.05 eV in 25. For a vacancy and an interstitial in SiC they differed by 0.6 and 0.7 eV (19 and 66%). In 6 cases the energy at some charge differed by over 0.1 eV, so the other charges and the levels are less sure. On 67 bindings in 14 semiconductors, r²SCAN in VASP differed by 0.024 eV (2%) on average, and at most by 0.18 eV (43%), for Cu in InP. That leaves out five in which VASP ended in another spin state, and those in which it gave no value. In 58 tests of r²SCAN, PBEsol and RPBE on small cells, these settings gave forces within 0.5% of those at 600 eV with the default cores.", "doubts": ["Some of these results are doubtful; see the notes after them."], "charge": {"at_the_core": -1, "in_the_perfect_crystal": -1}, "binding_energy_eV": {"r²SCAN": 0.24, "HSE06": 0.28, "dielectric-dependent r²SCAN hybrid": 0.26}, "agreement": "All find attraction. They span 0.04 eV, or 15% of their mean size.", "by_charge": {"+1": {"r²SCAN at the core": "leaves holes in a band", "r²SCAN in the perfect crystal": "leaves holes in a band"}, "0": {"r²SCAN at the core": "leaves holes in a band", "r²SCAN in the perfect crystal": "leaves holes in a band"}, "−1": {"r²SCAN at the core": "4 Ge at 2.46–2.54 Å, 0.0 μB", "r²SCAN in the perfect crystal": "4 Ge at 2.43 Å, 0.0 μB", "binding_eV": {"r²SCAN": 0.24, "HSE06": 0.28}}}, "charge_levels": {"about": "Transitions between the charges that count, in eV above the perfect crystal's valence edge, so with no shallow, hydrogen-like ones. HSE06 has only the charges that r²SCAN makes stable in or near its gap, at the core or in the crystal. The core's are given only within the window in which the clean core stays neutral, as judged by the clean array's bands and by opening a bond to trap two carriers.", "r²SCAN": {"crystal's_gap": 0.34, "in_the_perfect_crystal": "none found", "window": [0.02, 0.24], "at_the_core": "none found", "binding_eV_with_the_Fermi_level_at_the_window's_ends": [0.24, 0.24]}, "HSE06": {"crystal's_gap": 0.77, "in_the_perfect_crystal": "none found", "window": [0.04, 0.61], "at_the_core": "none found", "binding_eV_with_the_Fermi_level_at_the_window's_ends": [0.28, 0.28]}}, "by_place": {"about": "r²SCAN's binding at each unlike place that it relaxed, with the charge −1 there and in the perfect crystal.", "columns": ["x from the core's middle (Å)", "y", "the clean site's volume (% over the crystal's)", "nearest atoms", "binding (eV)"], "rows": [[2.4, 3.5, 7.2, "4 Ge at 2.46–2.54 Å", 0.24], [-1.1, 3.6, 5.2, "4 Ge at 2.43–2.53 Å", 0.22], [0.2, 2.8, 7.2, "4 Ge at 2.46–2.51 Å", 0.2], [-3.8, 0.3, 5.4, "4 Ge at 2.42–2.53 Å", 0.19], [0.7, -0.6, 0.6, "4 Ge at 2.40–2.52 Å", 0.06], [-9.2, 9.4, 0.2, "4 Ge at 2.43–2.44 Å", 0.02, "between the dislocations"], [-2.2, -3.9, -5.8, "4 Ge at 2.37–2.41 Å", -0.24]]}, "structures_in_r²SCAN": {"about": "Of the main states. Atoms are given in Å from the guest, with z along the line, and at the core y normal to {111}. The crystal's nearest neighbours are 2.46 Å apart. A Löwdin charge depends on its basis, and suits only a comparison of the two places.", "clean_core": {"period_ang": 8.03, "in_8.03_ang_of_line": {"rings_of_3_4_5_or_7_atoms": {"5": 4, "7": 8}, "atoms_without_their_four_usual_neighbours": {}}, "shortest_and_longest_bonds_ang": {"Ge–Ge": [2.4, 2.58]}, "least_and_greatest_bond_angle_deg": [94, 134]}, "at_the_core": {"ang_from_the_core's_middle": 4.3, "side": "away from the extra half-plane (stretched)", "clean_site's_Voronoi_volume_percent_over_the_crystal's": 7.2, "clean_site's_neighbours": {"Ge": 4}, "electron's_potential_energy_at_the_clean_site_over_the_far_atoms'_eV": -0.17, "nearest_atoms": "4 Ge at 2.46–2.54 Å", "ang_off_its_site": 0.02, "host_atoms_that_moved_over_0.3_bonds": 0, "Lowdin_charge_e": -0.1, "moment_added_to_the_cell_muB": 0.0, "charge_correction_eV": 0.04, "atoms": ["Ga 0.00 0.00 0.00", "Ge 1.32 -0.68 1.96", "Ge 1.35 -0.70 -1.96", "Ge -0.01 2.50 -0.01", "Ge -2.42 -0.76 0.12", "Ge 1.61 -3.15 1.84", "Ge 0.17 0.14 -3.99", "Ge 0.17 0.14 4.02", "Ge -3.55 0.06 -1.94", "Ge -1.16 3.41 1.99", "Ge -1.16 3.43 -1.99", "Ge 2.31 3.43 -0.01", "Ge -3.56 0.05 2.13", "Ge 3.63 0.16 2.00", "Ge 3.65 0.18 -2.01", "Ge 0.65 -4.13 -0.27", "Ge 1.89 -3.12 -2.12", "Ge -3.08 -3.15 0.41"]}, "in_the_perfect_crystal": {"nearest_atoms": "4 Ge at 2.43 Å", "ang_off_its_site": 0.0, "host_atoms_that_moved_over_0.3_bonds": 0, "Lowdin_charge_e": -0.12, "moment_added_to_the_cell_muB": 0.0, "charge_correction_eV": 0.04, "atoms": ["Ga 0.00 0.00 0.00", "Ge 1.15 -0.81 1.98", "Ge 1.15 -0.81 -1.98", "Ge 0.00 2.43 0.00", "Ge -2.29 -0.81 0.00", "Ge 0.02 -0.01 4.01", "Ge 0.02 -0.01 -4.01", "Ge 1.17 -3.26 2.02", "Ge 3.46 -0.01 2.02", "Ge -1.15 3.29 1.99", "Ge -3.48 -0.01 1.99", "Ge -2.33 -3.26 0.00", "Ge 1.17 -3.26 -2.02", "Ge 2.30 3.29 0.00", "Ge 3.46 -0.01 -2.02", "Ge -3.48 -0.01 -1.99", "Ge -1.15 3.29 -1.99"]}}, "notes_on_the_results": {"doubts": ["Our DFT code warned of gap_may_close in HSE06 and the dielectric-dependent r²SCAN hybrid."]}, "run_times": ["r²SCAN relaxation of the host alone in the dipole's cell, with a search for lower electronic states, in our DFT code (576 atoms): 376 s on 32 vCPUs (AMD EPYC).", "a search of a defect's sites and shapes, with the learned potential PET-MAD, 2 runs (576 atoms): 139 to 185 s each on 16 vCPUs (Intel Xeon).", "r²SCAN relaxation of the defect in the dipole's cell, with a search for lower electronic states, in our DFT code, 12 runs (576 atoms): 411 to 1,450 s each on 32 vCPUs (AMD EPYC, Intel Xeon).", "relaxations with a learned potential, and not DFT, 6 runs (576 atoms): 4 to 10 s each on one shared H100.", "HSE06 single point of the defect in the dipole's cell, with a search for lower electronic states, in our DFT code (576 atoms): 57 s on one H100.", "HSE06 single point of the host alone in the dipole's cell, with a search for lower electronic states, in our DFT code (576 atoms): 48 s on one H200.", "r²SCAN relaxation of carriers that the clean core traps, in the dipole's cell, with a search for lower electronic states, in our DFT code, 2 runs (576 atoms): 417 to 443 s each on 32 vCPUs (AMD EPYC).", "dielectric-dependent r²SCAN hybrid single point of the defect in the dipole's cell, with a search for lower electronic states, in our DFT code (576 atoms): 68 s on one H200.", "dielectric-dependent r²SCAN hybrid single point of the host alone in the dipole's cell, with a search for lower electronic states, in our DFT code (576 atoms): 61 s on one H200.", "r²SCAN relaxation of the host alone in the perfect supercell, with a search for lower electronic states, in our DFT code (576 atoms): 359 s on 32 vCPUs (AMD EPYC).", "r²SCAN relaxation of the defect in the perfect supercell, with a search for lower electronic states, in our DFT code, 3 runs (576 atoms): 361 to 497 s each on 32 vCPUs (AMD EPYC).", "HSE06 single point of the defect in the perfect supercell, with a search for lower electronic states, in our DFT code (576 atoms): 49 s on one H200.", "HSE06 single point of the host alone in the perfect supercell, with a search for lower electronic states, in our DFT code (576 atoms): 46 s on one H200.", "dielectric-dependent r²SCAN hybrid single point of the defect in the perfect supercell, with a search for lower electronic states, in our DFT code (576 atoms): 63 s on one H200.", "dielectric-dependent r²SCAN hybrid single point of the host alone in the perfect supercell, with a search for lower electronic states, in our DFT code (576 atoms): 62 s on one H200."]}